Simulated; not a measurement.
{"formula": "V", "space_group": "Im-3m", "property": "the elastic constants, and the bulk, shear and Young's moduli", "method": {"name": "small strains, starting from the crystal as relaxed in RPBE", "program": "our DFT code", "run_in": "RPBE", "as_run": ["Our DFT code strained the relaxed crystal, in RPBE."], "in_general": "The cell is strained slightly along each independent direction, its atoms are relaxed, and the elastic constants are read from the stresses, in the ground state's own method and magnetic order. The moduli are Hill's means for a dense polycrystal at 0 K. They say how a perfect crystal gives at first, and nothing of when it yields or breaks. Our DFT code, VASP or ABINIT gives the forces and stresses, and our own scripts fit the constants to them. Outside our DFT code they also relax the atoms, and they correct VASP's stress for its cutoff."}, "notes": ["Our DFT code strained the relaxed crystal, in RPBE."], "structure": {"cell": {"a": 3.02}, "sites": [["V", "2a", 0, 0, 0]], "relaxed_in": "RPBE", "starting_structure": "a measured one from the Crystallography Open Database"}, "values": {"bulk_modulus_in_GPa": 173, "shear_modulus_in_GPa": 36, "Young's_modulus_in_GPa": 101}, "notes_on_the_results": {"notes": ["Elastic constants in GPa (atoms relaxed under strains of about 2%): C₁₁ = 253, C₁₂ = 133, C₄₄ = 25.5.", "A polycrystal, by Hill's mean: bulk modulus 173 GPa, shear modulus 36.1 GPa, Young's modulus 101 GPa, Poisson's ratio 0.40."]}, "run_times": {"this_calculation": ["Our DFT code, RPBE relaxation in a fixed cell for the elastic constants, 2 runs (1 atom, 31×31×31 k-mesh, 1 step): 12 to 13 s each on 4 vCPUs (AMD EPYC)."]}}